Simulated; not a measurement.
{"formula": "GaZr4N3", "space_group": "P6_3/mmc", "property": "relaxed structure and formation energy", "method": {"name": "r²SCAN", "program": "dft", "known_error": "On compounds other than oxides and halides in our tests, it missed measured formation enthalpies by 0.06 eV per atom and volumes by 1.6% on average. Its competing phases and elements may have used any of our builds. Put on one zero, their energies agreed within 0.13 meV per atom in nine of ten, but about one magnetic run in fifty ended in another state."}, "notes": ["A learned potential took the relaxation's first steps, and DFT finished it. No distortion of lower symmetry was looked for, except any that an order of spins or orbitals brings, so the crystal may be unstable against one.", "The hull is built from a list of measured and predicted phases of these elements, in the same method. Most of those were relaxed by a learned potential and then loosely by DFT, which in a few left the potential's cell as it was.", "In our tests the cohesive energies of 22 transition metals missed by 0.4 eV per atom on average, and a compound carries its elements' errors in proportion.", "The states at the Fermi level are averaged over about 0.1 eV.", "A label such as Zr1 counts that element's sites, in the structure's order.", "The formation energy is relative to α-Ga, ω-Zr (lower in r²SCAN than its usual form) and N₂ molecules.", "Our list of phases has no other structure of this formula, so none was compared."], "values": {"formation_energy_eV_per_atom": -1.612, "energy_above_hull_meV_per_atom": 33, "cohesive_energy_eV_per_atom": 6.61, "band_gap_eV": 0.0, "states_at_fermi_level_per_eV_per_atom": 0.24, "unenhanced_sommerfeld_coefficient_mJ_per_K2_per_mol_of_atoms": 0.57, "density_g_per_cm3": 7.03, "volume_Å3_per_atom": 14.07, "magnetic_order": "none", "dimensions_of_bonding": 3, "is_polar": false, "nearest_neighbours_Å": {"Zr–N": 2.27, "Ga–Zr": 2.92}, "neighbours": {"Ga": "6 Zr at 2.92 Å and 6 Ga at 3.25 Å [anticuboctahedron]", "Zr1": "3 N at 2.27 Å, 3 Ga at 2.92 Å and 9 Zr (3 at 3.17 and 6 at 3.25 Å)", "Zr2": "6 N (3 at 2.27 and 3 at 2.32 Å) and 12 Zr (3 at 3.17, 6 at 3.25 and 3 at 3.31 Å) [ZrN₆ octahedron]", "N1": "6 Zr at 2.32 Å", "N2": "6 Zr at 2.27 Å"}, "lowest_mixture_of_other_formulas": [{"formula": "ZrN", "space_group": "P6_3/mmc", "share_of_atoms": 0.75, "formation_energy_eV_per_atom": -1.953, "structure_is_from": "our own calculations"}, {"formula": "ZrGa", "space_group": "I4_1/amd", "share_of_atoms": 0.25, "formation_energy_eV_per_atom": -0.724, "structure_is_from": "the Materials Project"}], "energy_above_that_mixture_meV_per_atom": 33}, "structure": {"cell": {"a": 3.249, "c": 24.63}, "sites": [["Ga", "2c", "1/3", "2/3", 0.25], ["Zr", "4e", 0, 0, 0.159], ["Zr", "4f", "1/3", "2/3", 0.0553], ["N", "2a", 0, 0, 0], ["N", "4f", "1/3", "2/3", 0.6069]], "relaxed_in": "r²SCAN", "before_relaxation": {"source": "a calculated one from the Open Quantum Materials Database", "space_group": "P6_3/mmc", "cell": {"a": 3.256, "c": 24.681}, "sites": [["Ga", "2c", "1/3", "2/3", 0.25], ["Zr", "4e", 0, 0, 0.1595], ["Zr", "4f", "1/3", "2/3", 0.0555], ["N", "2a", 0, 0, 0], ["N", "4f", "1/3", "2/3", 0.6081]]}}, "notes_on_the_results": {"notes": ["Through its 3 N, Zr1 shares edges with 3 Zr, and corners with 9 Zr (Zr–N–Zr 91 to 180°). Through its 6 N, Zr2 shares edges with 12 Zr, and corners with 6 Zr (Zr–N–Zr 180°). That count leaves out Ga.", "The ZrN in the mixture lies 16 meV per atom below a measured form, which is in space group Fm-3m (COD 1538058).", "The relaxed crystal is itself among the listed phases, one from OQMD.", "No lower state came from starting with parallel spins.", "It has no gap, as the valence and conduction bands overlap, by at least 0.57 eV."]}, "run_times": {"relaxation_and_ground_state": ["The learned potential PET-MAD, first guess at the structure, which DFT may not use (16 atoms): 13 s on 4 vCPUs (Intel Xeon).", "r²SCAN single point, 5 runs (16 atoms): from 17 s (49 k-points, spin-polarised) to 23 s (242 k-points, spin-polarised, light settings) on 4 vCPUs, summing to 96 s.", "r²SCAN relaxation, 2 runs (16 atoms): 11 s (288 k-points, 7 steps) and 12 s (450 k-points, 4 steps) on 16 vCPUs (AMD EPYC).", "r²SCAN single point with band energies, 3 runs (16 atoms, 288 k-points): from 9 s (bands at 37 k-points) to 16 s (bands at 315 k-points) on 16 vCPUs (AMD EPYC), summing to 36 s.", "r²SCAN single point with band energies (16 atoms, 288 k-points, bands at 30 k-points): 22 s on 4 vCPUs (AMD EPYC).", "Together these used 24 vCPU-minutes."]}}